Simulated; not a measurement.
{"formula": "Hf2Cr4Ge5", "space_group": "Ibam", "property": "electric field gradients and quadrupole couplings", "method": {"name": "r²SCAN", "program": "dft", "known_error": "In our tests on 74 crystals, none a known magnet or with a U, 83 quadrupole couplings lay typically 10% from the measured ones, but small ones can be far off, and in four salts with nearly degenerate d orbitals Fe's Mössbauer splittings were mostly 1.6 to 3 times too large."}, "notes": ["The gradients are for atoms at rest. Vzz is the tensor's principal value of largest size. A coupling is the size of eQVzz/h, for the isotope's tabulated quadrupole moment Q (Stone, IAEA, INDC(NDS)-0833, 2021). A site's number counts its element's sites in the structure's order.", "Spin–orbit coupling is left out, which can move the gradients at and beside Hf. In our tests it moved some heavy elements' by next to nothing, and Bi's in Bi₂Se₃ by over half.", "The remaining notes are on the crystal's structure and ground state.", "r²SCAN puts the magnetic metals Cr, Fe and Co too low in energy beside many of their compounds, so one that has been made can seem unstable, most of all where that element is among its competing phases.", "A non-collinear magnetic order, of which none was calculated, may be lower.", "r²SCAN can give a metal moments that are too large, or that the real one lacks, and can choose the wrong order.", "r²SCAN's large moments on Cr made several metals' volumes over 5% too large in our tests."], "caution": "Some of these results are doubtful; see the notes after them.", "values": {"sites": {"Hf": {"Vzz_1e21_V_per_m2": 7.18, "asymmetry": 0.27, "isotope": "177Hf", "quadrupole_coupling_size_MHz": 585, "highest_NQR_line_MHz": 124}, "Cr1": {"Vzz_1e21_V_per_m2": -0.97, "asymmetry": 0.88, "isotope": "53Cr", "quadrupole_coupling_size_MHz": 3.5, "highest_NQR_line_MHz": 1.96}, "Cr2": {"Vzz_1e21_V_per_m2": -2.89, "asymmetry": 0.6, "Vzz_axis": "towards a neighbouring Ge", "isotope": "53Cr", "quadrupole_coupling_size_MHz": 10.5, "highest_NQR_line_MHz": 5.55}, "Ge1": {"Vzz_1e21_V_per_m2": 11.0, "asymmetry": 0.2, "isotope": "73Ge", "quadrupole_coupling_size_MHz": 51.9, "highest_NQR_line_MHz": 8.63}, "Ge2": {"Vzz_1e21_V_per_m2": 11.7, "asymmetry": 0.86, "isotope": "73Ge", "quadrupole_coupling_size_MHz": 55.7, "highest_NQR_line_MHz": 8.7}, "Ge3": {"Vzz_1e21_V_per_m2": 8.94, "asymmetry": 0.47, "isotope": "73Ge", "quadrupole_coupling_size_MHz": 42.4, "highest_NQR_line_MHz": 6.94}}}, "structure": {"cell": {"a": 7.891, "b": 16.556, "c": 5.294}, "sites": [["Hf", "8j", 0.117, 0.1429, 0], ["Cr", "8g", 0, 0.307, 0.25], ["Cr", "8j", 0.2457, 0.4389, 0], ["Ge", "4a", 0, 0, 0.25], ["Ge", "8j", 0.0819, 0.567, 0], ["Ge", "8j", 0.203, 0.7896, 0]], "relaxed_in": "r²SCAN", "starting_structure": "a calculated one from the Materials Cloud three-dimensional crystals database, as copied in the data set Massive Atomic Diversity"}, "ground_state": {"method": "r²SCAN", "program": "dft", "energy_above_hull_meV_per_atom": 4, "magnetic_order": "antiferromagnetic"}, "notes_on_the_results": {"notes": ["By Löwdin's projections, Cr1's d orbitals hold 5.08 electrons, and dxy + dx²−y² − (dxz + dyz)/2 − dz² is +0.04, with z along the axis of Vzz; Cr2's d orbitals hold 5.11 electrons, and dxy + dx²−y² − (dxz + dyz)/2 − dz² is −0.08, with z along the axis of Vzz. These counts move charge from anions to cations, so they compare only between sites with like neighbours, and to about 0.03 electron. A positive imbalance makes Vzz more positive, but uneven p orbitals, which aren't counted, often outweigh it.", "At Hf, Ge1, Ge2 and Ge3, a coarser mesh of k-points may change the gradient by up to a quarter, or by 0.04 × 10²¹ V/m² where it is small.", "The gradients are those of the magnetic state, whose order, uneven filling of the orbitals or slight distortion can give a site a gradient or an asymmetry that the structure's symmetry forbids. Where it makes a site's atoms differ, the largest is given. Vzz runs from −0.97 to −0.83 at Cr1, from −2.89 to −2.28 at Cr2, from +5.11 to +7.18 at Hf and from +7.51 to +8.94 at Ge3. An NQR line leaves out the hyperfine field of that order, which would split it.", "Where the asymmetry is near 1, Vzz's sign and axis say little.", "The remaining notes are on the crystal's structure and ground state.", "In its magnetic order, a distortion strains the crystal by up to 0.6% and shifts atoms by up to 0.06 Å, which is averaged out in the structure that is given."]}, "run_times": {"this_property": ["r²SCAN single point with electric field gradients (44 atoms, 160 k-points, spin-polarised): 7.1 min on 32 vCPUs (AMD EPYC).", "r²SCAN single point with electric field gradients (44 atoms, 96 k-points, spin-polarised): 7.5 min on 16 vCPUs (AMD EPYC).", "r²SCAN single point (44 atoms, 240 k-points, spin-polarised): 19 min on 32 vCPUs (AMD EPYC).", "Together these used 16 vCPU-hours."]}}